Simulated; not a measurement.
{"formula": "YAu2Te3", "space_group": "C2/m", "property": "plasma frequency and Fermi velocity", "method": {"name": "r²SCAN+rVV10", "program": "The DFT code and BoltzTraP2 26.3.1", "known_error": "In our tests on 28 metals, its plasma frequencies missed the measured ones by 13% in the median and were mostly too high, most of all in the magnets Fe and FeSn, at 1.7 and 2.6 times the measured."}, "notes": ["BoltzTraP2 interpolated the bands from 1404 irreducible k-points. The sums over the Fermi surface are at 300 K, without spin–orbit coupling. The plasma frequency is Drude's, unscreened. All electrons are taken to have one mean free path λ, which isn't calculated. Correlations that make electrons heavier are left out."], "structure": {"cell": {"a": 21.778, "b": 4.166, "c": 7.618, "beta": 97.51}, "sites": [["Y", "4i", 0.1493, 0, 0.0419], ["Au", "4i", 0.2036, 0, 0.4416], ["Au", "4i", 0.4505, 0, 0.8537], ["Te", "4i", 0.0802, 0, 0.3754], ["Te", "4i", 0.2519, 0, 0.7914], ["Te", "4i", 0.4195, 0, 0.1954]], "relaxed_in": "r²SCAN+rVV10", "starting_structure": "a calculated one from the Alexandria database"}, "values": {"plasma_frequency_eV": 2.23, "rms_fermi_velocity_1e5_m_per_s": 3.68, "resistivity_times_mean_free_path_1e-16_ohm_m2": 38.0, "lowest_plasma_frequency_eV": 1.48, "highest_plasma_frequency_eV": 3.1, "resistivity_times_mean_free_path_along_best_axis_1e-16_ohm_m2": 19.5, "resistivity_times_mean_free_path_along_worst_axis_1e-16_ohm_m2": 80.8}, "ground_state": {"method": "r²SCAN+rVV10", "program": "dft", "energy_above_hull_meV_per_atom": 95, "magnetic_order": "none"}, "notes_on_the_results": {"notes": ["The plasma frequency is 3.10 eV along b, 1.74 along c and 1.48 normal to the bc plane, with a root mean square of 2.23. On their own k-mesh, these sums have 0.40 states per eV and atom at the Fermi level.", "The resistivity times λ is 19.5 × 10⁻¹⁶ Ω m² along b, 65.1 along c and 80.8 normal to the bc plane, with a harmonic mean of 38.0."]}, "run_times": {"this_property": ["r²SCAN+rVV10 single point with band energies, 8 runs (12 atoms, 144 k-points): from 11 s (bands at 64 k-points) to 65 s (bands at 320 k-points) on 16 vCPUs, summing to 4.2 min.", "BoltzTraP2, band interpolation and Boltzmann transport, 4 runs (12 atoms, 6 bands): from 2 s (205 irreducible k-points) to 7 s (1,404 irreducible k-points) on 4 vCPUs (AMD EPYC), summing to 14 s.", "Together these used 68 vCPU-minutes."]}}